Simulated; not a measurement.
{"material": "amorphous SiO₂/largely crystalline HfO₂ with an oxide layer of 75% Rb and 25% Ta", "family": "dipole layers between amorphous silica and largely crystalline hafnia", "design": {"dopant": "Ta", "codopant": "Rb", "share": 75}, "added_cations_1e14_per_cm2": {"Rb": 5.44, "Ta": 1.81}, "method": "Learned potentials made this structure. NEP89 quenched the two films, and PET-MAD relaxed them, and then, with every mass set to 25 u, melted the middle of the stack at 5000 K, held it at 3200 K for 4.5 ps, cooled it to 1400 K in 9 ps and then to 100 K, and relaxed it. r²SCAN at 500 eV (PAW, Γ point, dipole correction) then relaxed it for up to 12 steps, towards 0.12 eV/Å. Atoms tagged 0 stayed where the potentials put them, and those tagged 2 moved as one body. The undoped stacks' and crystalline oxides' values were calculated beforehand in the DFT code, with the same PAW files. A threshold shift is the vacuum step of a blank, which is the same stack with a layer of HfO₂, less this stack's.", "check_against_measurements": "This method missed its check: for six elements, differences between mean shifts were 0.32 V off, where 0.25 was allowed and predicting no change gives 0.44. That supports a large change's direction, and not its size. The other quantities are unchecked. No measured shift was compared for Rb.", "limits": "There is no silicon channel, gate metal or fixed charge, and the layer was put at the interface by hand. The potentials have no explicit long-range electrostatics. PET-MAD's energies favour large dipoles more than r²SCAN's do, so it probably exaggerates differences between layers. The slab's free faces can set its gap. The melt's height is fixed by an assumed volume for each oxide, which the added thickness mostly repeats.", "note": "This is one small glass. Its step scatters from glass to glass by 0.6 to 1.2 V, depending on the layer, so only the mean of many is a prediction. A state's shares are as the DFT code divides it among the atoms, and another division would give other shares.", "zero_of_the_shifts": "The blank only adds HfO₂ to HfO₂, which should shift nothing, yet its vacuum step lies 0.26 ± 0.05 V from that of the stack with no layer, for an unknown cause. So the zero of these shifts is unsure by about that much, and those from the blank were mostly more negative than the measured ones.", "threshold_shift_of_all_cells_V": {"mean": -1.514, "standard_error": 0.102, "cells": 122, "mean_from_the_stack_with_no_layer": -1.242}, "r2SCAN": {"vacuum_step_hafnia_less_silica_eV": -0.508, "slab_gap_eV": 4.115, "highest_filled_state_shares": {"Si": 0.0, "O": 0.95, "Hf": 0.05, "Rb": 0.0, "Ta": 0.0}, "lowest_empty_state_shares": {"Si": 0.07, "O": 0.53, "Hf": 0.05, "Rb": 0.22, "Ta": 0.13}, "threshold_shift_V": -1.333, "largest_force_left_eV_per_angstrom": 0.116, "dopants": {"Rb": {"effective_coordination_number": 4.99, "oxygen_bond_angstrom": 2.897, "share_of_its_oxygens_on_Si": 0.67, "share_of_its_oxygens_on_Hf": 0.4}, "Ta": {"effective_coordination_number": 5.23, "oxygen_bond_angstrom": 1.948, "share_of_its_oxygens_on_Si": 0.09, "share_of_its_oxygens_on_Hf": 0.91}}, "Si_O_Si_bridges": 46, "oxygens_on_one_Si": 6, "O_O_bonds": 0}, "structure_from_the_learned_potentials": {"cell_angstrom": [10.5, 10.5, 30.0], "elements": "Si O O O O Si Si O O O Si O Si O O Si Si O Si Si O O O O O O O Si O O Si O O O O O O O Si O Si Si O O Si O Si O O O O Si O O O O Si O O O Si O O Si O O Si O O Si Si Si O O O O Hf O O Hf Hf O O O O O Hf O O O O O Hf O O O Hf O O O O O O Hf O O Hf Hf Hf O O O O O Hf O O Hf Hf Hf O O Hf O O Hf O O O O Hf Hf O O Hf O Hf O Hf Hf O Hf Hf O O O Rb Rb Ta Ta Rb O O O O Rb O Rb O Rb", "tags": "1111101001001000110101010100110100111100100110101001001000011110010110111121112112111211121211222122111121221212211111122222212121221122221222221111111111111111", "positions_angstrom": [[0.889, 3.374, 13.67], [7.5, 7.081, 10.631], [2.708, 7.842, 12.281], [0.904, 10.452, 9.98], [0.343, 4.241, 12.435], [1.683, 9.349, 6.123], [9.089, 7.062, 9.924], [3.358, 4.165, 8.718], [4.925, 0.256, 5.88], [9.454, 8.597, 10.657], [9.61, 0.079, 6.307], [5.833, 0.377, 8.347], [5.284, 2.167, 11.07], [0.012, 7.313, 8.999], [5.95, 8.423, 5.551], [5.747, 9.278, 8.617], [8.384, 2.286, 10.262], [4.843, 3.246, 12.217], [7.364, 8.308, 6.395], [6.64, 10.428, 12.912], [2.105, 6.207, 7.966], [4.583, 3.833, 14.794], [8.967, 1.576, 6.129], [9.62, 3.474, 10.118], [4.511, 8.769, 7.672], [5.519, 8.867, 10.132], [7.072, 8.589, 7.978], [4.584, 9.181, 6.077], [8.569, 2.4, 11.985], [10.184, 0.085, 12.292], [1.116, 0.447, 8.428], [5.653, 0.821, 11.95], [8.209, 4.13, 6.819], [3.106, 8.949, 5.4], [10.355, 2.094, 13.893], [6.241, 4.188, 16.965], [5.322, 7.552, 15.882], [8.747, 0.635, 10.298], [8.014, 2.541, 7.051], [8.266, 6.064, 8.719], [9.272, 1.317, 12.92], [0.682, 6.831, 7.594], [0.907, 7.991, 6.516], [3.68, 6.262, 10.283], [6.415, 8.057, 11.228], [1.533, 2.036, 8.413], [9.922, 10.124, 10.7], [8.243, 2.182, 8.623], [1.424, 4.889, 10.159], [2.145, 10.183, 7.434], [6.48, 2.259, 6.643], [3.738, 6.74, 11.907], [10.131, 0.107, 7.864], [10.202, 5.732, 6.938], [7.944, 0.625, 13.66], [7.892, 6.78, 6.226], [8.597, 5.654, 7.17], [3.987, 2.076, 7.453], [8.492, 9.428, 5.987], [9.686, 5.978, 11.032], [3.835, 3.86, 13.324], [3.589, 5.393, 12.872], [6.662, 2.654, 10.391], [5.31, 1.259, 7.084], [0.48, 10.253, 5.429], [3.938, 2.031, 10.055], [3.064, 2.584, 8.651], [5.343, 7.163, 12.074], [7.214, 9.166, 12.086], [2.675, 5.5, 9.286], [4.712, 4.089, 16.429], [10.493, 4.587, 10.876], [5.175, 0.638, 18.644], [5.583, 3.324, 19.742], [1.849, 9.294, 22.787], [8.707, 0.346, 18.746], [7.182, 9.488, 18.968], [3.257, 2.539, 20.147], [8.848, 9.294, 22.785], [3.517, 0.804, 17.366], [2.009, 7.034, 20.515], [3.6, 8.968, 24.599], [3.66, 7.992, 20.906], [10.214, 3.414, 17.453], [2.076, 0.312, 18.686], [1.845, 1.321, 22.585], [1.559, 3.45, 16.748], [0.089, 5.294, 20.804], [3.392, 5.344, 20.916], [5.348, 4.042, 22.785], [8.4, 3.138, 19.587], [8.849, 4.046, 22.789], [5.455, 7.199, 20.582], [8.496, 8.074, 18.689], [3.598, 1.275, 24.54], [0.097, 6.527, 24.55], [3.6, 10.407, 23.069], [0.26, 2.496, 20.201], [7.099, 6.526, 24.545], [1.85, 4.045, 22.784], [5.462, 8.303, 18.794], [7.027, 0.467, 20.772], [3.615, 0.189, 21.024], [5.119, 1.425, 20.427], [0.101, 3.716, 24.598], [6.981, 9.712, 16.848], [5.348, 7.821, 24.175], [0.098, 10.409, 23.07], [6.973, 4.576, 19.031], [7.097, 3.716, 24.6], [0.065, 0.114, 20.98], [0.098, 8.969, 24.598], [8.846, 1.322, 22.588], [0.211, 7.879, 20.405], [3.676, 4.286, 19.292], [5.197, 5.825, 18.961], [3.82, 3.012, 17.34], [8.982, 1.293, 20.404], [8.918, 7.033, 20.343], [8.848, 7.822, 24.176], [8.85, 6.573, 22.591], [3.6, 6.526, 24.547], [5.348, 2.57, 24.175], [5.346, 1.321, 22.589], [0.098, 1.276, 24.542], [1.835, 1.058, 20.449], [7.097, 8.967, 24.6], [1.684, 4.321, 18.676], [5.346, 6.569, 22.592], [3.727, 9.251, 16.87], [8.849, 2.57, 24.174], [1.848, 7.823, 24.179], [1.006, 4.263, 15.002], [7.072, 5.587, 20.808], [0.099, 5.161, 23.076], [5.35, 9.292, 22.783], [3.599, 5.159, 23.074], [7.099, 1.274, 24.546], [4.195, 7.278, 17.585], [7.099, 5.158, 23.073], [1.847, 6.573, 22.594], [1.849, 2.57, 24.171], [7.1, 10.408, 23.072], [3.598, 3.716, 24.599], [5.709, 9.674, 13.973], [4.808, 0.8, 15.808], [0.262, 7.402, 13.142], [2.792, 0.043, 12.566], [5.458, 9.498, 15.855], [10.24, 4.099, 19.284], [6.672, 5.881, 14.209], [2.474, 7.017, 18.563], [1.896, 1.624, 16.325], [7.167, 8.245, 20.786], [2.461, 2.957, 13.321], [0.308, 9.046, 17.699], [8.877, 5.491, 18.833], [8.032, 1.825, 16.469], [3.76, 5.356, 16.802], [5.965, 4.994, 9.127]]}, "structure_after_r2SCAN": {"cell_angstrom": [10.5, 10.5, 30.0], "elements": "Si O O O O Si Si O O O Si O Si O O Si Si O Si Si O O O O O O O Si O O Si O O O O O O O Si O Si Si O O Si O Si O O O O Si O O O O Si O O O Si O O Si O O Si O O Si Si Si O O O O Hf O O Hf Hf O O O O O Hf O O O O O Hf O O O Hf O O O O O O Hf O O Hf Hf Hf O O O O O Hf O O Hf Hf Hf O O Hf O O Hf O O O O Hf Hf O O Hf O Hf O Hf Hf O Hf Hf O O O Rb Rb Ta Ta Rb O O O O Rb O Rb O Rb", "tags": "1111101001001000110101010100110100111100100110101001001000011110010110111121112112111211121211222122111121221212211111122222212121221122221222221111111111111111", "positions_angstrom": [[0.708, 3.395, 13.658], [7.487, 7.131, 10.624], [2.717, 7.897, 12.253], [0.868, 10.474, 9.986], [0.252, 4.204, 12.361], [1.683, 9.349, 6.123], [9.076, 7.084, 9.924], [3.358, 4.165, 8.718], [4.925, 0.256, 5.88], [9.421, 8.618, 10.638], [9.61, 0.079, 6.307], [5.833, 0.377, 8.347], [5.23, 2.179, 11.104], [0.012, 7.313, 8.999], [5.95, 8.423, 5.551], [5.747, 9.278, 8.617], [8.331, 2.289, 10.262], [4.713, 3.165, 12.324], [7.364, 8.308, 6.395], [6.5, 10.452, 12.984], [2.105, 6.207, 7.966], [4.204, 4.024, 14.859], [8.967, 1.576, 6.129], [9.558, 3.487, 10.091], [4.511, 8.769, 7.672], [5.534, 8.876, 10.144], [7.072, 8.589, 7.978], [4.584, 9.181, 6.077], [8.504, 2.384, 11.962], [10.099, 0.097, 12.298], [1.116, 0.447, 8.428], [5.62, 0.796, 11.892], [8.209, 4.13, 6.819], [3.106, 8.949, 5.4], [10.218, 2.106, 13.902], [5.457, 4.518, 17.111], [4.467, 7.876, 15.885], [8.685, 0.627, 10.284], [8.014, 2.541, 7.051], [8.266, 6.064, 8.719], [9.165, 1.308, 12.931], [0.682, 6.831, 7.594], [0.907, 7.991, 6.516], [3.663, 6.307, 10.248], [6.375, 8.038, 11.27], [1.533, 2.036, 8.413], [9.874, 10.141, 10.704], [8.243, 2.182, 8.623], [1.402, 4.89, 10.134], [2.145, 10.183, 7.434], [6.48, 2.259, 6.643], [3.695, 6.751, 11.87], [10.131, 0.107, 7.864], [10.202, 5.732, 6.938], [7.829, 0.65, 13.679], [7.892, 6.78, 6.226], [8.597, 5.654, 7.17], [3.987, 2.076, 7.453], [8.492, 9.428, 5.987], [9.674, 5.997, 11.012], [3.644, 3.88, 13.325], [3.419, 5.376, 12.749], [6.596, 2.688, 10.406], [5.31, 1.259, 7.084], [0.48, 10.253, 5.429], [3.899, 2.039, 10.07], [3.064, 2.584, 8.651], [5.31, 7.085, 12.066], [7.039, 9.088, 12.304], [2.675, 5.5, 9.286], [3.969, 4.373, 16.462], [10.449, 4.596, 10.822], [4.26, 0.924, 18.704], [4.693, 3.622, 19.852], [0.885, 9.645, 22.834], [7.733, 0.674, 18.812], [6.172, 9.838, 19.074], [2.337, 2.814, 20.178], [7.883, 9.645, 22.832], [2.627, 1.032, 17.412], [1.039, 7.31, 20.525], [2.635, 9.319, 24.646], [2.667, 8.292, 20.93], [9.387, 4.009, 17.353], [1.228, 0.506, 18.764], [0.88, 1.672, 22.632], [0.803, 3.822, 16.796], [-0.773, 5.592, 20.806], [2.483, 5.662, 20.967], [4.384, 4.393, 22.832], [7.536, 3.479, 19.592], [7.885, 4.397, 22.836], [4.463, 7.5, 20.623], [7.497, 8.42, 18.742], [2.634, 1.626, 24.587], [-0.867, 6.878, 24.597], [2.636, 10.758, 23.116], [-0.647, 2.77, 20.069], [6.134, 6.877, 24.592], [0.885, 4.397, 22.831], [4.498, 8.59, 18.835], [6.079, 0.795, 20.834], [2.677, 0.5, 21.08], [4.174, 1.734, 20.499], [-0.863, 4.067, 24.646], [6.007, 10.1, 16.954], [4.384, 8.172, 24.222], [-0.867, 10.76, 23.117], [6.076, 4.881, 19.119], [6.133, 4.067, 24.648], [-0.888, 0.456, 21.019], [-0.867, 9.32, 24.646], [7.882, 1.673, 22.636], [-0.75, 8.184, 20.418], [2.803, 4.568, 19.39], [4.268, 6.112, 18.983], [3.041, 3.308, 17.348], [8.051, 1.636, 20.446], [7.929, 7.387, 20.382], [7.883, 8.173, 24.223], [7.885, 6.924, 22.638], [2.635, 6.877, 24.594], [4.383, 2.921, 24.222], [4.382, 1.672, 22.636], [-0.866, 1.627, 24.589], [0.903, 1.337, 20.475], [6.132, 9.318, 24.647], [0.855, 4.619, 18.74], [4.382, 6.92, 22.639], [2.836, 9.508, 16.879], [7.884, 2.922, 24.222], [0.883, 8.174, 24.226], [0.654, 4.423, 14.896], [6.124, 5.931, 20.87], [-0.866, 5.512, 23.123], [4.385, 9.643, 22.83], [2.635, 5.51, 23.121], [6.135, 1.626, 24.593], [3.285, 7.564, 17.584], [6.134, 5.509, 23.12], [0.883, 6.924, 22.641], [0.884, 2.922, 24.218], [6.135, 10.76, 23.119], [2.634, 4.068, 24.646], [5.454, 9.982, 14.103], [3.76, 0.986, 15.688], [0.403, 7.099, 13.273], [2.66, 0.102, 12.42], [4.625, 9.793, 15.827], [9.358, 4.449, 19.267], [6.302, 6.31, 14.734], [1.571, 7.285, 18.565], [0.97, 1.96, 16.559], [6.169, 8.584, 20.848], [2.277, 2.976, 13.369], [-0.674, 9.395, 17.784], [7.948, 5.841, 18.894], [7.288, 2.137, 16.488], [2.965, 5.642, 16.664], [5.98, 5.048, 9.234]]}, "run_times": ["melt and quench of 2 cells with the learned potential PET-MAD, 64 runs (160 atoms): 2,483 to 6,581 s each on 4 vCPUs (AMD EPYC, Intel Xeon).", "r²SCAN relaxation, 122 runs (160 atoms): 119 to 1,539 s each on 16 vCPUs (AMD EPYC, Intel Xeon).", "HSE06 single point, 3 runs (160 atoms): 380 to 467 s each on 16 vCPUs (AMD EPYC)."]}